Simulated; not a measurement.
{"formula": "Sc2ZrZn", "space_group": "Imm2", "property": "orbital make-up of the electronic states", "method": {"name": "r²SCAN, with Löwdin's projections of the states", "program": "our DFT code", "known_error": "In our tests on 61 crystals, our DFT code and VASP agreed within 0.05 eV on a centre and 1 point on a share nine times in ten, but another choice of orbitals often changes a share by 10 to 60% of itself, and typically moves a centre by 0.1 eV, or by 0.3 for an early metal's d and 0.7 for a metal's p."}, "notes": ["Our DFT code projects the states on free atoms' orbitals, made orthogonal by Löwdin's method, and our own script averages over energy, so counts and shares are approximate.", "A shell's centre is the mean energy of the middle 80% of its filled states, over all its element's atoms, and its marks are the means around their 10% and 90% points. Its count includes its share of the bonds, so a formally empty shell has one too.", "In our tests against measurement (in arXiv:1505.05245 and arXiv:2007.11150), r²SCAN put the d states of Zn and Cd 1.6 to 3.2 eV too high.", "Energies are from the Fermi level, and states are counted down to −17 eV. A shell may have gaps between its marks, so its centre is a mean and needn't be a level. Weight in a distant band can pull a mark far out, and the centre too.", "Densities of states are of both spins, and are converged to about 5%, except beside narrow peaks and in dips. Those at the Fermi level are averaged over about 0.1 eV, so beside a steep edge they take in its tail.", "The rest of the states lies in shells that aren't named, such as most elements' outer s, or in no orbital, as between the atoms. Most metals' empty p shells aren't projected on, so their neighbours' counts and shares take in part of that weight.", "The d shell of Sc is wide enough to take in part of the neighbours' states, so its weight in the filled states and at the Fermi level can be too high."], "structure": {"cell": {"a": 3.401, "b": 4.803, "c": 10.412}, "sites": [["Sc", "2a", 0, 0, 0], ["Sc", "2b", 0, 0.5, 0.2129], ["Zr", "2a", 0, 0, 0.43], ["Zn", "2b", 0, 0.5, 0.7118]], "relaxed_in": "r²SCAN", "starting_structure": "a calculated one from the Alexandria database"}, "values": {"filled_shells": {"Sc 3d": {"electrons_per_atom": 1.9, "centre_eV": -1.2, "lower_mark_eV": -3.2, "upper_mark_eV": -0.2}, "Zr 4d": {"electrons_per_atom": 3.4, "centre_eV": -1.23, "lower_mark_eV": -3.0, "upper_mark_eV": -0.3}, "Zn 3d": {"electrons_per_atom": 9.9, "centre_eV": -7.22, "lower_mark_eV": -7.3, "upper_mark_eV": -7.1}}, "states_at_the_fermi_level_per_eV_per_atom": 0.97, "mean_states_per_eV_per_atom_in_ranges_from_the_fermi_level": {"−1.5 to 0 eV": 1.01, "−0.3 to 0 eV": 0.87, "0 to 0.3 eV": 0.96, "0 to 1.5 eV": 1.14}, "shares_at_the_fermi_level_percent": {"Sc 3d": 47, "Zr 4d": 34, "Zn 3d": 1, "the rest": 18}, "states_at_the_fermi_level_per_eV_per_atom_of_its_element": {"Sc 3d": 0.92, "Zr 4d": 1.34, "Zn 3d": 0.02}}, "ground_state": {"method": "r²SCAN", "program": "our DFT code", "energy_above_hull_meV_per_atom": 76, "magnetic_order": "none"}, "notes_on_the_results": {"notes": ["Within 1.5 eV of the Fermi level the density of states, per eV and atom and averaged over about 0.1 eV, is highest (1.93) at +1.40 eV. Within 1.5 eV of the Fermi level it is lowest (0.64) at +0.40 eV."]}, "run_times": {"this_property": ["Our DFT code, r²SCAN single point with density of states (4 atoms, 11×11×11 k-mesh, 20×20×20 k-mesh for the density of states): 37 s on 16 vCPUs (Intel Xeon)."]}}